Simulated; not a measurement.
{"formula": "C7H16NPSi", "space_group": "P2_1/m", "property": "effective masses", "method": {"name": "r²SCAN+rVV10 without spin–orbit coupling or phonons, as the bare bands' conductivity masses, averaged over each edge's carriers at 300 K", "program": "The DFT code and BoltzTraP2 26.3.1"}, "notes": ["A carrier's mass is the harmonic mean over directions.", "The distance to the next band is the least at one k-point, among the states within 0.1 eV of the edge.", "Coordinates of k are in the reciprocal axes of the conventional cell.", "The remaining notes are on the crystal's structure and ground state.", "In a crystal of molecules, the gap in r²SCAN+rVV10 was typically 35 to 45% narrower than by G₀W₀ in our tests."], "structure": {"cell": {"a": 7.105, "b": 9.715, "c": 7.958, "beta": 112.09}, "sites": [["N", "2e", 0.051, 0.25, 0.0957], ["H", "2e", 0.3664, 0.25, 0.1992], ["H", "2e", 0.796, 0.25, 0.4496], ["H", "4f", 0.1246, -0.0011, 0.3714], ["H", "4f", 0.1387, 0.1165, 0.8321], ["H", "4f", 0.2285, 0.0904, 0.5787], ["H", "4f", 0.2837, 0.6588, 0.7582], ["H", "4f", 0.2549, 0.0277, 0.0406], ["H", "4f", 0.3561, 0.0881, 0.4276], ["H", "4f", 0.4064, 0.1192, 0.9438], ["Si", "2e", 0.0642, 0.25, 0.3244], ["C", "2e", 0.2466, 0.25, 0.0638], ["C", "2e", 0.7982, 0.25, 0.3128], ["C", "2e", 0.8814, 0.25, 0.9538], ["C", "4f", 0.2056, 0.0923, 0.435], ["C", "4f", 0.263, 0.1198, 0.9648], ["P", "2e", 0.6801, 0.25, 0.7804]], "relaxed_in": "r²SCAN+rVV10", "starting_structure": "a measured one from the Crystallography Open Database"}, "values": {"electron_mass_mₑ": 5.2, "electron_masses_by_direction_mₑ": {"at 11° from [10−1]": 2.5, "at 4° from [101]": 8.7, "along b": 17}, "electron_density_of_states_mass_mₑ": 6.7, "effective_density_of_conduction_states_at_300_K_per_cm3": 4.4e+20, "conduction_bottom_at": "zone-boundary point k = (0.5, 0, 0)", "distance_to_the_next_conduction_band_eV": 0.0, "hole_mass_mₑ": 4.1, "hole_masses_by_direction_mₑ": {"along b": 2.5, "at 18° from [101]": 3.9, "at 11° from [10−1]": 16}, "hole_density_of_states_mass_mₑ": 4.4, "effective_density_of_valence_states_at_300_K_per_cm3": 2.3e+20, "valence_top_at": "Γ", "distance_to_the_next_valence_band_eV": 0.03}, "ground_state": {"method": "r²SCAN+rVV10", "program": "dft", "energy_above_hull_meV_per_atom": 166, "magnetic_order": "none"}, "notes_on_the_results": {"notes": ["The remaining notes are on the crystal's structure and ground state.", "Its volume ends 7% smaller than in the measured structure from which it began. The calculation leaves out thermal and zero-point expansion."], "on_the_method": {"known_error": "We have no test on crystals of molecules or on bands as narrow as its electrons' and holes', whose masses depend strongly on the functional, and whose real carriers often hop as small polarons."}}, "run_times": {"this_property": ["r²SCAN+rVV10 single point with band energies, 6 runs (52 atoms, 20 k-points): from 6 s (bands at 1 k-point) to 34 s (bands at 320 k-points) on 16 vCPUs (AMD EPYC), summing to 1.9 min.", "BoltzTraP2, band interpolation and Boltzmann transport (52 atoms, 4 bands, 369 irreducible k-points): 3 s on 4 vCPUs (Intel Xeon).", "Together these used 31 vCPU-minutes."]}}